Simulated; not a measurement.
{"formula": "Na2MgGeO4", "space_group": "Pc", "property": "relaxed structure and formation energy", "method": {"name": "r²SCAN", "program": "dft", "known_error": "On oxides and halides in our tests, it missed measured formation enthalpies by 0.07 eV per atom and volumes by 1% on average. Its competing phases and elements may have used any of our builds. Put on one zero, their energies agreed within 0.13 meV per atom in nine of ten, but about one magnetic run in fifty ended in another state."}, "notes": ["A learned potential took the relaxation's first steps, and DFT finished it. No distortion of lower symmetry was looked for, except any that an order of spins or orbitals brings, so the crystal may be unstable against one.", "The hull is built from a list of measured and predicted phases of these elements, in the same method. Most of those were relaxed by a learned potential and then loosely by DFT, which in a few left the potential's cell as it was.", "A label such as Na1 counts that element's sites, in the structure's order.", "The formation energy is relative to bcc Na, hcp Mg, diamond Ge and O₂ molecules.", "Our list of phases has no other structure of this formula, so none was compared.", "The relaxed crystal is itself among the listed phases, one from the Materials Project.", "The gap in r²SCAN is typically 20 to 30% too narrow, by our tests."], "structure": {"cell": {"a": 5.33, "b": 5.625, "c": 8.89, "beta": 126.78}, "sites": [["Na", "2a", 0, 0.1731, 0], ["Na", "2a", 0.2534, 0.3204, 0.7554], ["Mg", "2a", 0.7367, 0.3165, 0.2499], ["Ge", "2a", 0.4853, 0.1833, 0.5027], ["O", "2a", 0.1305, 0.2072, 0.4749], ["O", "2a", 0.4243, 0.2938, 0.2982], ["O", "2a", 0.5942, 0.1187, 0.031], ["O", "2a", 0.7715, 0.3477, 0.704]], "relaxed_in": "r²SCAN", "before_relaxation": {"source": "a calculated one from the Materials Cloud three-dimensional crystals database, as copied in the data set Massive Atomic Diversity", "space_group": "Pc", "cell": {"a": 5.366, "b": 5.65, "c": 8.929, "beta": 126.87}, "sites": [["Na", "2a", 0, 0.1719, 0], ["Na", "2a", 0.2536, 0.3204, 0.7555], ["Mg", "2a", 0.7379, 0.3158, 0.2498], ["Ge", "2a", 0.4868, 0.1841, 0.5027], ["O", "2a", 0.1327, 0.2078, 0.4749], ["O", "2a", 0.4261, 0.2942, 0.298], ["O", "2a", 0.596, 0.118, 0.0311], ["O", "2a", 0.7733, 0.3487, 0.7042]]}}, "values": {"formation_energy_eV_per_atom": -2.21, "energy_above_hull_meV_per_atom": 0, "cohesive_energy_eV_per_atom": 4.6, "band_gap_eV": 4.04, "gap_is_direct": false, "least_direct_gap_eV": 4.14, "density_g_per_cm3": 3.22, "volume_Å3_per_atom": 13.34, "magnetic_order": "none", "dimensions_of_bonding": 3, "is_polar": true, "nearest_neighbours_Å": {"Ge–O": 1.76, "Mg–O": 1.94, "Na–O": 2.26}, "neighbours": {"Na1": "5 O (4 at 2.30 to 2.36 and 1 at 3.03 Å) [2 more O at 3.59 to 3.60 Å]", "Na2": "4 O at 2.26 to 2.33 Å [NaO₄ tetrahedron, angles 104 to 124°; 1 more O at 3.06 Å]", "Mg": "4 O (1 at 1.94 and 3 at 1.96 Å) [MgO₄ tetrahedron]", "Ge": "4 O (3 at 1.76 and 1 at 1.77 Å) [GeO₄ tetrahedron]", "O1, O2 and O4": "1 Ge at 1.76 to 1.77 Å, 1 Mg at 1.94 to 1.96 Å and 2 Na at 2.26 to 2.35 Å", "O3": "1 Ge at 1.76 Å, 1 Mg at 1.96 Å and 3 Na (1 at 2.29, 1 at 2.36 and 1 at 3.03 Å)"}, "shortest_distances_of_other_pairs_Å": {"Na–Ge": 3.24, "Na–Mg": 3.25, "Na–Na": 3.28, "Mg–Ge": 3.29}, "lowest_mixture_of_other_formulas": [{"formula": "Na2GeO3", "space_group": "Cmc2_1", "share_of_atoms": 0.75, "formation_energy_eV_per_atom": -1.948, "structure_is_from": "the Materials Project"}, {"formula": "MgO", "space_group": "Fm-3m", "share_of_atoms": 0.25, "formation_energy_eV_per_atom": -2.973, "structure_is_from": "the Materials Project"}], "energy_above_that_mixture_meV_per_atom": -6}, "notes_on_the_results": {"notes": ["Through its 5 O, Na1 shares edges with 1 Na, 1 Mg and 1 Ge, and corners with 5 Na (Na–O–Na 90 to 164°), 3 Mg and 3 Ge. Through its 4 O, Na2 shares an edge with 1 Na, and corners with 3 Na (Na–O–Na 90 to 94°), 4 Mg and 4 Ge. Through its 4 O, Mg shares an edge with 1 Na, and corners with 7 Na and 4 Ge. Through its 4 O, Ge shares an edge with 1 Na, and corners with 7 Na and 4 Mg.", "No moments survive from a start with parallel spins.", "The band gap is indirect, from the zone-boundary point k = (0.5, 0, 0) to Γ. The least direct gap lies at Γ. Here k is in the reciprocal axes of the conventional cell."]}, "run_times": {"relaxation_and_ground_state": ["r²SCAN single point (16 atoms, 48 k-points, spin-polarised): 20 s on 4 vCPUs (Intel Xeon 6975P-C).", "r²SCAN single point (16 atoms, 200 k-points): 19 s on 16 vCPUs (Intel Xeon).", "r²SCAN relaxation (16 atoms, 48 k-points, 4 steps): 15 s on 4 vCPUs (Intel Xeon 6975P-C).", "r²SCAN single point with band energies, 2 runs (16 atoms, 48 k-points): 17 s (bands at 19 k-points) and 32 s (bands at 103 k-points) on 4 vCPUs (Intel Xeon).", "Together these used 11 vCPU-minutes."]}}